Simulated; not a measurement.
{"formula": "ZrIrSn", "space_group": "P-62m", "property": "surface energy and work function", "of": {"face": "(1 1 -2 1)", "terminations": ["Ir, with Sn at 0.09 Å beneath it as cut", "2 Ir, with 2 Zr at 0.27 Å beneath it as cut"]}, "method": {"name": "r²SCAN on a slab", "program": "dft", "known_error": "In our r²SCAN tests, work functions were 0.2 eV too low on average and up to 0.7 (37 faces of 16 crystals), and five elements' mean surface energies within 21% of measurement; compounds' are untested."}, "notes": ["The surface stress is rough: in our test on one face of a metal, it went from 0.8 to 1.9 N/m with the mesh and the thickness.", "The cut breaks 13.6 Zr–Sn (3.10 to 3.17 Å), 10.6 Zr–Ir (2.89 to 2.92 Å), 7.5 Ir–Sn (2.70 to 2.72 Å) and 4.5 Zr–Zr (3.75 Å) bonds per nm², for the two new faces together.", "The slab's two sides differ, so its energy and stress are their means, and any pair of numbers is in the order of the terminations.", "The slab is bare and stoichiometric. A learned potential (PET-OMat) chose its cut and starting positions, from which r²SCAN relaxed it, with its middle held. A reconstruction may have been missed, and no other thickness was tried.", "The values leave out spin–orbit coupling.", "The remaining notes are on the crystal's structure and ground state.", "A real form can lie above another if it is made at high pressure or temperature. DFT can also misrank two forms, as r²SCAN puts rutile above anatase, and hcp Co above bcc."], "structure": {"cell": {"a": 7.314, "c": 3.745}, "sites": [["Zr", "3f", 0.3956, 0, 0], ["Ir", "1a", 0, 0, 0], ["Ir", "2d", "1/3", "2/3", 0.5], ["Sn", "3g", 0.7336, 0, 0.5]], "relaxed_in": "r²SCAN", "starting_structure": "a measured one from the Crystallography Open Database", "slab": {"atoms": 36, "thickness_A": 10.5, "surface_cell": {"a": 8.22, "b": 8.22, "gamma": 100.9}}}, "values": {"mean_surface_energy_J_per_m2": 1.4, "work_function_eV": [4.49, 4.16], "mean_tensile_surface_stress_averaged_over_directions_N_per_m": 2.1, "outer_atoms_move_out_from_slab_middle_A": [{"Ir": -0.18}, {"Ir": -0.37}]}, "ground_state": {"method": "r²SCAN", "program": "dft", "energy_above_hull_meV_per_atom": 18, "magnetic_order": "none"}, "notes_on_the_results": {"notes": ["The remaining notes are on the crystal's structure and ground state.", "The crystal lies 18 meV per atom above another structure of this formula, one from the Materials Project in space group P-62c."]}, "run_times": {"this_property": ["The learned potential PET-OMat, first guess at the structure, which DFT may not use (9 atoms): 8 s on 4 vCPUs (Intel Xeon).", "The learned potential PET-OMat, screening and relaxations of candidate slabs, 3 runs (at most 112 atoms): from 24 s (1 face) to 4.8 min (11 faces) on 16 vCPUs, summing to 5.9 min.", "r²SCAN relaxation in a fixed cell (36 atoms, 25 k-points, cell with vacuum, 6 steps): 6 s on one H100 GPU.", "r²SCAN relaxation in a fixed cell, 2 runs (cell with vacuum, 5 steps): 20 s (27 atoms, 25 k-points) and 26 s (18 atoms, 50 k-points) on 16 vCPUs (AMD EPYC).", "r²SCAN single point, 4 runs: from 29 s (9 atoms, 1,152 k-points) to 4.1 min (36 atoms, 49 k-points, cell with vacuum) on 4 vCPUs, summing to 9.3 min.", "r²SCAN single point, 2 runs (cell with vacuum): 22 s (27 atoms, 64 k-points) and 27 s (18 atoms, 120 k-points) on 16 vCPUs (AMD EPYC).", "Together these used 2.6 vCPU-hours and 6 s of an H100.", "These runs were for 3 cuts of its faces together."]}}